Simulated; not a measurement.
{"formula": "La2SiO5", "space_group": "P2_1/c", "property": "point defect", "of": {"defect": "interstitial H"}, "method": {"name": "HSE06 supercell at one k-point, with the atoms held where r²SCAN left them after a search in PBEsol, and corrected for its size", "program": "VASP 6.6.1, with our DFT code for the band gap and the permittivities, and pydefect 0.10.1 for the correction", "known_error": "Hydrogen's levels were 0.09 eV from measured ones on average in eight semiconductors, though in wide gaps it came out deep where a shallow state is also seen."}, "notes": ["Charges from +1 to −3 were calculated, in a supercell of 64 atoms whose images lie 9.7 Å apart. There, at one mean-value k-point, away from Γ, VASP relaxed 17 defect structures with PBEsol, and then, with r²SCAN, the best at each charge that the defect held. A relaxation stops, often at its first step in the second functional, once it is predicted to gain under 4 meV more in the first or 8 meV in the second, and that gain is counted. One that runs out of steps may have up to 50 meV left. The size correction (after Kumagai and Oba) uses a static permittivity of 13.3 to 15.9 by axis.", "The study in r²SCAN has these doubts. A charge more negative than −1 would be unusual for this defect, and isn't counted. Its last electrons may be trapped on the host's atoms beside it. Whether a charge more negative than −1 is stable isn't known, since that turns on an energy that this method can't give. The hybrid ran only on its structures, so a level beside a charge of −3 isn't settled here either.", "Only its likeliest places were calculated, so a lower one may have been missed. Only the nearest neighbours are listed, so longer bonds may be left out.", "The remaining notes are on the crystal's structure and ground state.", "The gap in r²SCAN is typically 20 to 30% too narrow, by our tests."], "caution": "Some of these results are doubtful; see the notes after them.", "values": {"host_band_gap_eV": 6.24, "stable_charges": [1, -1], "further_charges_may_be_stable": true, "transition_levels": [{"charges": "+1/-1", "above_valence_band_eV": 3.98, "below_conduction_band_eV": 2.25}]}, "structure": {"cell": {"a": 9.307, "b": 7.591, "c": 7.023, "beta": 108.86}, "sites": [["La", "4e", 0.0106, 0.125, 0.233], ["La", "4e", 0.3895, 0.1566, 0.0947], ["Si", "4e", 0.299, 0.5755, 0.0421], ["O", "4e", 0.112, 0.1269, 0.9531], ["O", "4e", 0.1207, 0.6313, 0.9944], ["O", "4e", 0.2916, 0.0725, 0.3674], ["O", "4e", 0.3656, 0.0372, 0.7515], ["O", "4e", 0.4087, 0.7412, 0.0529]], "relaxed_in": "r²SCAN", "starting_structure": "a calculated one from the Materials Project"}, "ground_state": {"method": "r²SCAN", "program": "our DFT code", "energy_above_hull_meV_per_atom": 0, "magnetic_order": "none"}, "notes_on_the_results": {"notes": ["VASP then ran HSE06 on five of the defect's structures and on the perfect cell, with the atoms held. Those are the states that were stable in r²SCAN or might become so, and the hybrid hasn't tested any other charge. The valence-band top is the perfect cell's highest level, moved by r²SCAN's step from its k-point to the true top, and the gap of 6.2 eV is HSE06's by our DFT code.", "As the Fermi level rises through the gap, the defect's charge seems to go from +1 to −1, then −2. (+1/−1) lies 3.98 eV above the valence-band top and 2.25 eV below the conduction-band bottom. It takes more than one electron at once (negative U), and there the charge 0 lies 1.30 eV higher. (−1/−2) isn't settled, and came out 6.17 eV above the valence-band top and 0.07 eV below the conduction-band bottom.", "Counting from the valence-band top, the study from r²SCAN's energies, in the same gap, has (+1/−1) at 3.88 eV; (−1/−3) at 6.23 eV. Not all of that study's levels are settled.", "At a charge of +1, it has 1 O at 1.03 Å. At a charge of −1, it has 3 La at 2.34 to 2.60 Å, 5 O at 2.37 to 2.59 Å and 1 Si at 2.64 Å. At a charge of −2, with one unpaired electron and 87% of the atoms' spin on two La, it has 3 La at 2.31 to 2.65 Å, 5 O at 2.38 to 2.62 Å and 1 Si at 2.62 Å.", "Much of the conduction-band bottom lies on La, whose 4f levels r²SCAN misplaces, so the defect's levels are less sure than usual. That near the conduction-band bottom, and at so high a charge, (−1/−2) may not lie in the gap at all, given the error of the correction for the cell's size.", "HSE06 often makes so wide a gap too narrow, by a few tenths of an eV or, in the widest, by over 2 eV, so levels may lie further from one edge or both than is given, and one just inside the true gap may be missed.", "The remaining notes are on the crystal's structure and ground state.", "Learned potentials relaxed some other structures of this formula and put them higher, and DFT didn't calculate them, so one may still be lower."]}, "run_times": {"this_property": ["Our DFT code, r²SCAN single point (32 atoms, 24 k-points): 11 s on 4 vCPUs (AMD EPYC).", "Our DFT code, HSE06 single point with band energies (32 atoms, 12 k-points, bands at 4 k-points): 3.3 min on 16 vCPUs (AMD EPYC).", "Our DFT code, r²SCAN single point with band energies (32 atoms, 54 k-points, bands at 4 k-points): 13 s on 16 vCPUs (Intel Xeon).", "Our DFT code, r²SCAN DFPT Γ-point phonons, permittivity and Born charges with their ground state (32 atoms, 24 k-points, further k-points of its own for the field's response): 65 s on 16 vCPUs (AMD EPYC).", "pydefect, finite-size charge corrections, 23 runs: 2 to 3 s each on 4 vCPUs, summing to 60 s.", "Its runs, timed or not, include those on the perfect crystal, and the semilocal search for the defect's structures."]}}